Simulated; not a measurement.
{"step": "HCN* → CH* + N*", "face": "Cu(111)", "about": "Part of a network of reactions for the thermal atomic layer deposition of Cu on itself. The slab was cut from the crystal at rev-vdW-DF2's lattice (a = 3.608 Å), and is 6.2 Å thick, with its lowest 50% of atoms held. In rev-vdW-DF2's tests of this slab with Cl, CO and an adatom, a finer k-mesh than the energies' moved an energy of adsorption by up to 0.02 eV (1.4%), a wider cell (where the site was the same) by 0.03 eV (2.2%), and more held layers by 0.04 eV (3.0%), where the percentages are of those energies' mean size.", "method": "Plane-wave PAW DFT in our DFT code. rev-vdW-DF2 made the structures and vibrations, from starts that learned potentials proposed, and r²SCAN+rVV10, optB88-vdW and RPBE are single points on those structures. optB88-vdW is close kin to rev-vdW-DF2, so their agreement shows little, and RPBE has no dispersion, so it binds large fragments too weakly. A star marks what is adsorbed. Each fragment is alone in its cell on a clean face, where a film that grows is crowded and rough. Energies are electronic, with no zero-point energy unless they say so. The slab is Cu64, with its lowest 32 atoms held, in a cell of 0.90 nm² by 22.5 Å, with a dipole correction. Its k-mesh is 2×2 shifted for structures and 4×4 shifted for energies, which are extrapolated from a Gaussian smearing of 0.2 eV. Each energy had a search for lower electronic states. rev-vdW-DF2's also tested for a magnet, and the other methods have spin only where it found one. Wavenumbers are with the slab held still, so by the reduced mass the stretch of a bond to one of its atoms is too low, by up to about half where that atom is much the lighter. Reactants and products are each at their lowest found, and apart, from runs that aren't among those timed here. Free molecules and solids were relaxed in rev-vdW-DF2 too, in cells and meshes of their own, and each method has one cutoff for them and the slab. Atoms count as bonded within 1.22 times the sum of their covalent radii plus 0.1 Å, and hollows of different stacking aren't told apart.", "search": "The learned potential PET-MAD began 18 scans and 40 guesses with the bonds half made, and refined the lowest, which it also tried at 24 other places. Another learned potential climbed from 32 copies of the lowest tops. DFT tried 2 of the lowest paths, and a lower one may exist. Moves between sites and conformers are taken to be faster than the step. One calculator jumped between all these structures, which is the likely cause of any warning on its trajectory's energy.", "known_errors": ["Against 15 barriers of small molecules on Ru, Rh, Ir and NiAl, derived from measurements (three are those of functionals that match molecular beams, one of them RPBE), the mean absolute error was 0.41 eV (46% of the mean size) in rev-vdW-DF2, 0.50 (55%) in r²SCAN+rVV10, 0.35 (39%) in optB88-vdW and 0.16 (18%) in RPBE. On average rev-vdW-DF2 put the 7 from the gas 0.56 eV (77%) too low, the 5 splittings on the surface 0.29 eV (31%) too low and the 3 recombinations 0.28 eV (22%) too high. In rev-vdW-DF2, 29 differences between them of over 0.2 eV (0.87 on average) were 58% off, and 86% had the right sign. So rev-vdW-DF2 missed our pass mark (0.2 eV and 25%, with differences under 50% off and 85% right in sign). RPBE met it. Trends between faces are barely tested. No measured case had a halogen, a precursor or a large ligand, or was on Mo or a silicide.", "A random 162 steps were searched again on PET-MAD alone, about three times as hard and from another seed. In rev-vdW-DF2 its top was over 0.1 eV lower (about 14% of a typical barrier) in 24, and that much higher in 11. Only 10 of the lower ones were converged saddles that lead to the products, and those were at most 0.5 eV lower.", "As a test of the program alone, VASP made r²SCAN+rVV10 single points on the same structures for 1099 steps of smaller fragments without spin. Its barriers differed from our DFT code's by a mean 0.004 eV (0.6% of their mean size), and by at most 0.03."], "outcome": "The top is a saddle that was converged on DFT's forces, with a negative curvature along its mode. DFT relaxations from its two sides gave the structures before and after it. Those could stop at 0.05 eV/Å, so either may be a shelf and no true minimum.", "top_above_the_reactants_eV": {"rev-vdW-DF2": 2.3, "r²SCAN+rVV10": 2.15, "optB88-vdW": 2.4, "RPBE": 2.62, "range": "0.47 eV, 20% of their mean size (0.25 eV without RPBE)"}, "top_above_the_free_molecule_eV": {"rev-vdW-DF2": 1.94, "r²SCAN+rVV10": 1.62, "optB88-vdW": 2.03, "RPBE": 2.73, "range": "1.11 eV, 53% of their mean size (0.41 eV without RPBE)", "signs": "agree"}, "reaction_energy_eV": {"rev-vdW-DF2": 1.71, "r²SCAN+rVV10": 1.46, "optB88-vdW": 1.82, "RPBE": 2.03, "range": "0.57 eV, 32% of their mean size (0.36 eV without RPBE)", "signs": "agree"}, "rates": {"about": "By transition-state theory, at kT/h over the highest in free energy of the top and the two sides, with no tunnelling, diffusion or count of equivalent paths. Where two fragments meet, a constant is per site, and is to be multiplied by both coverages. The adsorbate's atoms vibrate harmonically on a rigid slab, with imaginary modes and those under 50 cm⁻¹ raised to that, which understates the entropy of what is loosely bound.", "°C": [200, 300, 400], "forward": {"rev-vdW-DF2_zero_point_change_to_the_top_eV": -0.05, "rev-vdW-DF2_prefactor_over_the_top_at_300_°C_per_s": "8.8e+10", "log10_rate_constant_per_s": {"rev-vdW-DF2": [-13.0, -8.8, -5.9], "r²SCAN+rVV10": [-11.3, -7.5, -4.8], "optB88-vdW": [-14.0, -9.7, -6.7], "RPBE": [-16.4, -11.7, -8.4], "range": [5.1, 4.2, 3.6], "range_without_RPBE": [2.7, 2.2, 1.9]}}, "backward": {"rev-vdW-DF2_zero_point_change_to_the_top_eV": -0.02, "rev-vdW-DF2_prefactor_over_the_top_at_300_°C_per_s": "8.2e+12", "log10_rate_constant_per_s": {"rev-vdW-DF2": [6.8, 7.9, 8.7], "r²SCAN+rVV10": [5.8, 7.1, 8.0], "optB88-vdW": [6.8, 7.9, 8.7], "RPBE": [6.7, 7.8, 8.6], "range": [1.0, 0.8, 0.7], "range_without_RPBE": [1.0, 0.8, 0.7]}}, "from_the_gas": {"about": "Of an ideal gas that is trapped at every collision, and then either leaves or takes this step, on 15 sites a nm².", "collisions_per_site_and_s_at_10_Pa": [16000.0, 14000.0, 13000.0], "log10_chance_per_collision": {"rev-vdW-DF2": [-24.5, -20.9, -18.3], "r²SCAN+rVV10": [-21.2, -18.1, -16.0], "optB88-vdW": [-25.5, -21.7, -19.0], "RPBE": [-33.0, -27.9, -24.3], "range": [11.8, 9.8, 8.3], "range_without_RPBE": [4.3, 3.6, 3.0]}}}, "in_rev-vdW-DF2": {"apart": {"HCN*": "N to 1 Cu", "CH*": "C to 3 Cu", "N*": "N to 3 Cu"}, "along_the_path": {"before": {"eV_against_the_top_on_the_structures_mesh": -2.35, "parting_C1–N3_Å": 1.27, "bonded": "C to 3 Cu; N to 3 Cu"}, "top": {"eV_against_the_top_on_the_structures_mesh": 0.0, "parting_C1–N3_Å": 2.2, "bonded": "C to 3 Cu; N to 3 Cu"}, "after": {"eV_against_the_top_on_the_structures_mesh": -0.17, "parting_C1–N3_Å": 3.02, "bonded": "C to 3 Cu; N to 3 Cu"}}, "at_the_top": {"bonds_to_the_slab_Å": {"C1–Cu(s)": [1.9, 1.93, 2.0], "N3–Cu(s)": [1.85, 1.88, 1.9]}, "own_bonds_Å": {"C1–H2": 1.1}, "bader_charge_e": -1.2, "bader_charges_e": {"C1": -0.47, "H2": 0.1, "N3": -0.83}, "work_function_eV": {"clean": 5.02, "with_it": 5.09}, "d_band_centre_of_the_bonded_atoms_when_clean_eV": -2.44, "largest_move_of_a_slab_atom_Å": 0.25, "wavenumbers_cm-1": "184i 307 431 452 464 503 630 796 3043", "structure_Å": "C1 0.00 0.00 1.24; H2 0.10 0.04 2.33; N3 2.20 0.06 1.13; Cu(s) 1.05 1.07 0.03; Cu(s) -1.47 0.81 0.14; Cu(s) -0.26 -1.49 0.10; Cu(s) 2.29 -1.48 0.10; Cu(s) 3.61 0.84 0.13"}}, "notes": ["In RPBE the reactant lies above the free molecule at this structure, so that method's rates here mean little.", "No barrier was sought between the gas and its adsorbed state."], "run_times": ["a search for a fragment's poses with the learned potential PET-MAD (67 atoms): 182 s on 16 vCPUs (Intel Xeon).", "a search for a step's saddles with the learned potential PET-MAD (67 atoms): 430 s on 16 vCPUs (AMD EPYC).", "rev-vdW-DF2 search for a saddle and its ends in our DFT code, with the learned potential PET-MAD choosing the steps (67 atoms): 473 s on 16 vCPUs (AMD EPYC).", "rev-vdW-DF2 relaxation of a slab in our DFT code (64 atoms): 33 s on 16 vCPUs (AMD EPYC).", "rev-vdW-DF2 single point on a slab in our DFT code, with a search for lower electronic states, 3 runs (64 to 67 atoms): 61 to 1,767 s each on 16 vCPUs (AMD EPYC, Intel Xeon).", "r²SCAN+rVV10 single point on a slab in our DFT code, with a search for lower electronic states, 2 runs (64 to 67 atoms): 156 to 184 s each on 16 vCPUs (AMD EPYC).", "optB88-vdW single point on a slab in our DFT code, with a search for lower electronic states, 2 runs (64 to 67 atoms): 51 to 140 s each on 16 vCPUs (AMD EPYC, Intel Xeon).", "RPBE single point on a slab in our DFT code, with a search for lower electronic states, 2 runs (64 to 67 atoms): 42 to 48 s each on 16 vCPUs (AMD EPYC, Intel Xeon).", "searches for saddles and their ends with a learned potential, and not DFT (67 atoms): 20 s on one shared H100.", "rev-vdW-DF2 force constants of an adsorbate by finite differences in our DFT code (67 atoms): 216 s on 16 vCPUs (AMD EPYC)."]}